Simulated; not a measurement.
{"formula": "Co2Ni5Pt2", "space_group": "C2/m", "property": "electric field gradients and quadrupole couplings", "method": {"name": "r²SCAN", "program": "our DFT code", "known_error": "These runs use our DFT code's usual PAW data, as the ground state did."}, "notes": ["The gradients are for atoms at rest. Vzz is the tensor's principal value of largest size. A coupling is the size of eQVzz/h, for the isotope's tabulated quadrupole moment Q (Stone, IAEA, INDC(NDS)-0833, 2021). A site's number counts its element's sites in the structure's order.", "Spin–orbit coupling is left out, which can move the gradients at and beside Pt. In our tests it moved some heavy elements' by next to nothing, and Bi's in Bi₂Se₃ by over half.", "We haven't compared a gradient at Pt with measurement, so the known error doesn't cover it.", "The gradients are those of the magnetic state, whose order, uneven filling of the orbitals or slight distortion can give a site a gradient or an asymmetry that the structure's symmetry forbids. Where it makes a site's atoms differ, the largest is given. An NQR line leaves out the hyperfine field of that order, which would split it.", "The remaining notes are on the crystal's structure and ground state.", "r²SCAN puts the magnetic metals Cr, Fe and Co too low in energy beside many of their compounds, so one that has been made can seem unstable, most of all where that element is among its competing phases.", "r²SCAN can give a metal moments that are too large, or that the real one lacks, and can choose the wrong order."], "caution": "Some of these results are doubtful; see the notes after them.", "structure": {"cell": {"a": 10.785, "b": 3.631, "c": 5.723, "beta": 108.55}, "sites": [["Co", "4i", 0.1166, 0, 0.6753], ["Ni", "2a", 0, 0, 0], ["Ni", "4i", 0.2259, 0, 0.3313], ["Ni", "4i", 0.328, 0, -0.0006], ["Pt", "4i", 0.4433, 0, 0.6728]], "relaxed_in": "r²SCAN", "starting_structure": "a calculated one from the Alexandria database"}, "values": {"sites": {"Co": {"Vzz_1e21_V_per_m2": -4.87, "asymmetry": 0.21, "isotope": "59Co", "quadrupole_coupling_size_MHz": 49.5, "highest_NQR_line_MHz": 10.6}, "Ni1": {"Vzz_1e21_V_per_m2": 3.18, "asymmetry": 0.84, "isotope": "61Ni", "quadrupole_coupling_size_MHz": 12.5, "highest_NQR_line_MHz": 6.92}, "Ni2": {"Vzz_1e21_V_per_m2": 2.66, "asymmetry": 0.43, "isotope": "61Ni", "quadrupole_coupling_size_MHz": 10.4, "highest_NQR_line_MHz": 5.37}, "Ni3": {"Vzz_1e21_V_per_m2": -1.52, "asymmetry": 0.02, "isotope": "61Ni", "quadrupole_coupling_size_MHz": 5.96, "highest_NQR_line_MHz": 2.98}, "Pt": {"Vzz_1e21_V_per_m2": -3.14, "asymmetry": 0.94, "Vzz_axis": "along its bonds to Ni and Pt"}}}, "ground_state": {"method": "r²SCAN", "program": "our DFT code", "energy_above_hull_meV_per_atom": 33, "magnetic_order": "ferromagnetic"}, "notes_on_the_results": {"notes": ["By Löwdin's projections in our DFT code, Pt's d orbitals hold 9.06 electrons, and dxy + dx²−y² − (dxz + dyz)/2 − dz² is +0.04, with z along the axis of Vzz. These counts move charge from anions to cations, so they compare only between sites with like neighbours, and to about 0.03 electron. A positive imbalance makes Vzz more positive, but uneven p orbitals, which aren't counted, often outweigh it.", "The gradient at Pt is what is left of large parts that cancel.", "The gradient at Ni1, Ni2 and Ni3 is less sure than the known error says. In our repeats of gradients over 0.3 × 10²¹ V/m² that passed our other checks, our DFT code's and VASP's sizes differed by over a quarter at 17 of 48 sites of Ni, against 4% of the sites of most other elements.", "At Co, Ni1, Ni2 and Ni3, a coarser mesh of k-points may change the gradient by up to a quarter, or by 0.04 × 10²¹ V/m² where it is small.", "Where the asymmetry is near 1, Vzz's sign and axis say little."]}, "run_times": {"this_property": ["Our DFT code, r²SCAN single point with electric field gradients (9 atoms, 4,200 k-points, spin-polarised): 6.3 min on 16 vCPUs (Intel Xeon).", "Our DFT code, r²SCAN single point with electric field gradients on a coarser k-mesh as a check (9 atoms, 1,760 k-points, spin-polarised): 2.2 min on 16 vCPUs (Intel Xeon).", "Our DFT code, r²SCAN single point (9 atoms, 972 k-points, spin-polarised): 95 s on 16 vCPUs (AMD EPYC).", "Together these used 2.7 vCPU-hours."]}}